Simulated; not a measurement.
{"formula": "CsGdCdSe3", "space_group": "Cmcm", "property": "relaxed structure and ground state", "method": {"name": "optB86b-vdW", "program": "VASP 6.6.1", "in_general": "The crystal is relaxed with density functional theory in VASP, a plane-wave PAW code, using optB86b-vdW, a nonlocal van der Waals functional, with spin. DFT starts from a learned potential's guess (PET-MAD or PET-OMat) where that lies near the starting structure, and from the starting structure too where the guess goes far. A few collinear magnetic orders are tried wherever a moment survives, and the relaxation keeps the starting symmetry unless such an order lowers it. All this is at 0 K, for perfectly ordered crystals, without zero-point energy, spin–orbit coupling or a Hubbard U. VASP gives the energies, forces and stresses, and our own optimiser moves the atoms and the cell, with the stress corrected for the finite cutoff."}, "structure": {"cell": {"a": 4.285, "b": 15.783, "c": 11.129}, "sites": [["Cs", "4c", 0, 0.2558, 0.25], ["Gd", "4a", 0, 0, 0], ["Cd", "4c", 0, 0.5415, 0.25], ["Se", "4c", 0, 0.9382, 0.25], ["Se", "8f", 0, 0.3775, 0.5453]], "relaxed_in": "optB86b-vdW", "starting_structure": "a measured one from the Crystallography Open Database", "before_relaxation": {"space_group": "Cmcm", "cell": {"a": 4.278, "b": 15.832, "c": 11.155}, "sites": [["Cs", "4c", 0, 0.2577, 0.25], ["Gd", "4a", 0, 0, 0], ["Cd", "4c", 0, 0.5417, 0.25], ["Se", "4c", 0, 0.9404, 0.25], ["Se", "8f", 0, 0.3786, 0.5471]]}}, "values": {"volume_Å3_per_atom": 31.36, "density_g_per_cm3": 5.64, "formation_energy_eV_per_atom": -1.415, "band_gap_eV": 1.39, "least_direct_gap_eV": 1.39, "magnetic_order": "antiferromagnetic", "net_spin_moment_μB_per_formula_unit": 0.0, "largest_atomic_spin_moment_μB": 6.89}, "measured": ["Measured at 153 K: a = 4.278 Å, b = 15.832 Å and c = 11.155 Å (Mitchell et al., Inorganic Chemistry, 2003; COD 4313792). The relaxed volume is 0.4% smaller. In the measured cell, the relaxed fractional coordinates put every atom within 0.04 Å of its measured place."], "notes_on_the_results": {"notes": ["Relaxed CsGdCdSe₃: space group Cmcm, 12 atoms in the primitive cell, 31.36 Å³ per atom, 5.64 g/cm³", "Neighbours: Cs has 8 Se (2 at 3.59, 4 at 3.77 and 2 at 3.81 Å). Gd has 6 Se (4 at 2.93 and 2 at 2.95 Å) [GdSe₆ octahedron, angles 86 to 94°]. Cd has 4 Se (2 at 2.61 and 2 at 2.69 Å) [CdSe₄ tetrahedron, angles 105 to 121°]. Se1 has 2 Cd at 2.69 Å, 2 Gd at 2.95 Å and 2 Cs at 3.59 Å. Se2 has 1 Cd at 2.61 Å, 2 Gd at 2.93 Å and 3 Cs (2 at 3.77 and 1 at 3.81 Å). The shortest Gd–Cd distance is 3.57 Å.", "Formation energy: −1.415 eV per atom, from bcc Cs (space group Im-3m), hcp Gd (space group P6_3/mmc, antiferromagnetic in optB86b-vdW, unlike the real metal), hcp Cd (space group P6_3/mmc) and trigonal Se (space group P3_121).", "Magnetism: antiferromagnetic, with no net moment. Spins are opposed in all of the Gd–Gd pairs at 4.28 Å and in all at 5.56 Å. The spins form alternating (112) layers, 3.3 Å apart. The pairs that Se bridges at over 140° are Gd–Se–Gd at 5.56 Å (141°), all opposed. The moments within atomic spheres, whose radii are about 0.4 of each atom's shortest bond and so grow with it, are Gd ±6.89 μB.", "This is the lowest state found from nine collinear starts. On the structure relaxed from parallel spins, rougher runs with fewer k-points give the states these energies in meV per Gd, by the share of Gd–Gd pairs that are opposed: all at 4.28 Å, half at 5.56 Å and half at 8.18 Å, −5.4; this order (all at 4.28 Å, all at 5.56 Å and half at 8.18 Å), −5.1; all at 4.28 Å, none at 5.56 Å and half at 8.18 Å, −3.7; none at 4.28 Å, all at 5.56 Å and all at 8.18 Å, −1.7; parallel, 0. With the full k-points, and relaxed only where that promised a gain, this state lies 4.5 meV per Gd below parallel spins. This order promised next to none, so its structure is the one to which the parallel start relaxed. The order that is lowest in the list ends 0.6 meV per Gd above this one. The list leaves out further states, from −1.6 up.", "Band gap (optB86b-vdW): 1.39 eV, direct. That is in the zone of the magnetic cell, which is twice as large as the crystal's primitive cell and folds its bands."]}, "run_times": {"this_calculation": ["VASP, optB86b-vdW single point, 7 runs (12 atoms, spin-polarised): from 87 s (16 k-points, light settings) to 7.8 min (80 k-points) on 16 vCPUs, summing to 24 min.", "VASP, optB86b-vdW single point, 10 runs (24 atoms, spin-polarised): from 2.7 min (12 k-points, light settings) to 22 min (32 k-points) on 32 vCPUs, summing to 78 min.", "The learned potential PET-OMat, finite-difference Hessian to precondition DFT's relaxation (12 atoms): 11 s on 4 vCPUs (Intel Xeon).", "VASP, optB86b-vdW relaxation (12 atoms, 20 k-points, spin-polarised, 4 steps): 8.9 min on 16 vCPUs (Intel Xeon).", "VASP, optB86b-vdW single point with band energies (24 atoms, 40 k-points, bands at 80 k-points, spin-polarised): 37 min on 32 vCPUs (Intel Xeon).", "Together these used 70 vCPU-hours."]}}